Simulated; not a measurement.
{"material": "amorphous SiO₂/largely crystalline HfO₂ with an oxide layer of 50% Ac and 50% P", "family": "dipole layers between amorphous silica and largely crystalline hafnia", "design": {"dopant": "P", "codopant": "Ac", "share": 50}, "added_cations_1e14_per_cm2": {"Ac": 3.63, "P": 3.63}, "method": "Learned potentials made this structure. NEP89 quenched the two films, and PET-MAD relaxed them, and then, with every mass set to 25 u, melted the middle of the stack at 5000 K, held it at 3200 K for 4.5 ps, cooled it to 1400 K in 9 ps and then to 100 K, and relaxed it. r²SCAN at 500 eV (PAW, Γ point, dipole correction) then relaxed it for up to 12 steps, towards 0.12 eV/Å. Atoms tagged 0 stayed where the potentials put them, and those tagged 2 moved as one body. The undoped stacks' and crystalline oxides' values were calculated beforehand in the DFT code, with the same PAW files. A threshold shift is the vacuum step of a blank, which is the same stack with a layer of HfO₂, less this stack's. In trials with P alone, no chain of bonds joined the silica to the hafnia in 3 of 16 cells. The shift of such a cell is that of two separate faces with the oxide between them, and not of a bonded gate stack.", "check_against_measurements": "This method missed its check: for six elements, differences between mean shifts were 0.32 V off, where 0.25 was allowed and predicting no change gives 0.44. That supports a large change's direction, and not its size. The other quantities are unchecked. No measured shift was compared for Ac. No measured shift was compared for P.", "limits": "There is no silicon channel, gate metal or fixed charge, and the layer was put at the interface by hand. The potentials have no explicit long-range electrostatics. PET-MAD's energies favour large dipoles more than r²SCAN's do, so it probably exaggerates differences between layers. The slab's free faces can set its gap. The melt's height is fixed by an assumed volume for each oxide, which the added thickness mostly repeats.", "note": "This is one small glass. Its step scatters from glass to glass by 0.6 to 1.2 V, depending on the layer, so only the mean of many is a prediction. A state's shares are as the DFT code divides it among the atoms, and another division would give other shares.", "zero_of_the_shifts": "The blank only adds HfO₂ to HfO₂, which should shift nothing, yet its vacuum step lies 0.26 ± 0.05 V from that of the stack with no layer, for an unknown cause. So the zero of these shifts is unsure by about that much, and those from the blank were mostly more negative than the measured ones.", "threshold_shift_of_all_cells_V": {"mean": -0.328, "standard_error": 0.091, "cells": 127, "mean_from_the_stack_with_no_layer": -0.067}, "r2SCAN": {"vacuum_step_hafnia_less_silica_eV": -1.216, "slab_gap_eV": 4.02, "highest_filled_state_shares": {"O": 0.94, "Si": 0.0, "Hf": 0.04, "P": 0.0, "Ac": 0.02}, "lowest_empty_state_shares": {"O": 0.39, "Si": 0.0, "Hf": 0.61, "P": 0.0, "Ac": 0.0}, "threshold_shift_V": -0.486, "largest_force_left_eV_per_angstrom": 0.092, "dopants": {"Ac": {"effective_coordination_number": 6.11, "oxygen_bond_angstrom": 2.555, "share_of_its_oxygens_on_Si": 0.22, "share_of_its_oxygens_on_Hf": 0.48}, "P": {"effective_coordination_number": 3.9, "oxygen_bond_angstrom": 1.542, "share_of_its_oxygens_on_Si": 0.25, "share_of_its_oxygens_on_Hf": 0.31}}, "Si_O_Si_bridges": 46, "oxygens_on_one_Si": 5, "O_O_bonds": 0}, "structure_from_the_learned_potentials": {"cell_angstrom": [10.5, 10.5, 30.0], "elements": "O O O O O Si Si Si Si O Si Si O O O O O O O O Si Si O O Si Si O O O O Si O O Si Si O O Si O O Si Si Si Si O Si O O O O O O Si Si O O O Si O O O O O Si O O O O O Si O O Hf O Hf Hf Hf Hf O O O O O O O O O O O Hf O O O O O O O O O O O O O O Hf Hf Hf O O O O O Hf Hf Hf O O O O O Hf Hf Hf Hf Hf Hf O Hf O Hf Hf O O O O O Hf Hf O O Hf O O O O P O O P P O O O O O O O O O Ac Ac O O O P Ac O Ac", "tags": "011010011110010011100101011000111100001111111011100001110000000000111001221111211121211221222121121212211212212121211212122122221122111121222112111111111111111111111111", "positions_angstrom": [[1.5, 6.109, 8.559], [10.11, 1.999, 11.743], [0.337, 9.888, 11.685], [9.453, 1.032, 5.232], [10.257, 7.184, 12.005], [4.208, 8.184, 6.237], [9.647, 2.476, 6.027], [8.868, 6.194, 11.196], [0.73, 8.338, 11.37], [3.907, 9.379, 10.613], [7.696, 4.11, 9.516], [3.072, 6.487, 8.426], [7.533, 4.379, 7.928], [9.62, 4.782, 11.974], [8.498, 3.562, 5.613], [2.8, 2.696, 7.551], [2.115, 1.444, 9.827], [1.236, 3.744, 10.84], [4.929, 7.298, 11.975], [9.347, 2.106, 7.59], [7.524, 4.675, 6.342], [10.123, 3.482, 11.072], [7.769, 8.031, 7.671], [3.048, 4.49, 13.356], [6.704, 9.218, 7.7], [0.221, 7.012, 8.876], [6.346, 9.258, 12.814], [3.265, 4.152, 5.467], [8.193, 6.123, 5.957], [9.105, 8.671, 5.431], [2.46, 2.673, 10.829], [5.154, 3.204, 12.439], [9.222, 0.471, 9.762], [7.57, 10.041, 13.54], [9.963, 10.041, 5.743], [0.976, 9.902, 5.224], [5.645, 8.907, 6.516], [2.952, 1.328, 8.416], [5.429, 0.977, 10.985], [3.902, 3.18, 10.246], [6.394, 7.67, 12.504], [3.673, 7.851, 11.101], [9.67, 0.476, 11.332], [5.306, 2.607, 10.888], [9.598, 6.28, 9.735], [2.338, 2.895, 5.994], [8.474, 0.093, 12.337], [3.593, 6.759, 9.925], [7.555, 5.313, 10.563], [3.351, 7.867, 7.59], [0.69, 3.065, 5.862], [9.98, 10.101, 7.366], [4.397, 5.188, 6.105], [5.002, 10.329, 9.894], [6.024, 9.276, 9.204], [7.793, 7.338, 11.775], [5.934, 4.643, 5.902], [2.359, 10.478, 5.839], [3.961, 5.355, 7.673], [3.424, 9.337, 5.417], [2.252, 0.192, 7.471], [2.692, 1.472, 5.244], [4.458, 0.77, 8.679], [8.807, 7.499, 6.564], [10.143, 7.243, 7.427], [4.354, 6.725, 5.49], [0.722, 8.287, 9.741], [9.172, 3.447, 9.784], [6.541, 3.064, 9.994], [9.003, 0.622, 8.147], [7.481, 0.161, 7.717], [2.238, 7.915, 11.908], [3.957, 5.084, 24.347], [5.107, 3.334, 24.772], [8.134, 8.354, 20.657], [5.451, 3.453, 19.419], [0.087, 6.849, 19.115], [0.176, 3.05, 19.58], [10.357, 3.343, 24.776], [4.202, 10.328, 21.046], [6.37, 0.03, 17.508], [4.013, 3.298, 20.882], [2.665, 3.341, 24.723], [7.134, 5.045, 18.845], [5.427, 5.085, 22.958], [1.5, 3.277, 21.15], [1.633, 10.33, 20.962], [5.426, 8.586, 22.956], [10.353, 10.342, 24.771], [8.034, 1.774, 20.569], [7.912, 10.341, 24.722], [7.954, 8.59, 22.764], [5.428, 1.588, 22.953], [9.691, 4.902, 19.254], [2.662, 10.338, 24.719], [9.417, 6.753, 20.874], [1.712, 4.717, 18.973], [2.706, 1.593, 22.764], [1.967, 2.131, 18.878], [2.704, 8.592, 22.759], [1.507, 2.377, 16.109], [5.104, 10.337, 24.768], [5.102, 6.835, 24.771], [9.485, 6.683, 17.47], [5.58, 10.196, 19.337], [1.292, 10.343, 23.246], [3.013, 1.54, 20.609], [7.955, 5.089, 22.766], [10.353, 6.839, 24.772], [6.715, 3.471, 21.116], [7.91, 6.843, 24.722], [6.875, 6.799, 21.124], [6.546, 3.337, 23.246], [8.624, 4.88, 17.381], [1.296, 3.343, 23.248], [7.083, 10.365, 20.887], [4.19, 8.689, 19.132], [7.957, 1.592, 22.765], [9.618, 1.336, 19.482], [7.914, 3.34, 24.723], [2.82, 4.986, 20.644], [3.955, 8.586, 24.344], [9.205, 8.59, 24.35], [8.166, 5.098, 20.703], [6.542, 6.837, 23.247], [9.208, 5.089, 24.35], [2.661, 6.842, 24.715], [3.96, 1.587, 24.347], [1.873, 6.925, 20.835], [2.483, 3.568, 17.444], [6.543, 10.338, 23.246], [0.176, 8.592, 22.96], [6.986, 8.54, 19.024], [9.255, 3.333, 21.06], [4.594, 1.502, 19.232], [4.459, 5.426, 19.647], [9.209, 1.592, 24.351], [2.876, 8.84, 20.706], [0.178, 1.596, 22.96], [2.706, 5.087, 22.762], [1.29, 6.841, 23.243], [9.697, 8.686, 19.306], [7.306, 4.112, 16.218], [0.176, 5.091, 22.958], [1.355, 7.41, 15.35], [7.819, 7.324, 14.875], [1.963, 5.286, 16.378], [7.049, 2.259, 18.893], [3.778, 3.172, 13.282], [10.456, 2.508, 16.048], [2.838, 2.219, 12.383], [7.178, 0.59, 14.639], [6.591, 6.943, 13.987], [4.439, 3.612, 17.545], [7.27, 7.551, 16.281], [1.677, 7.369, 17.887], [9.725, 1.19, 16.152], [10.098, 3.464, 14.922], [8.926, 6.318, 14.768], [6.127, 2.131, 16.075], [8.583, 9.639, 17.252], [8.35, 8.766, 14.421], [10.134, 3.351, 17.393], [3.669, 7.126, 16.402], [2.18, 6.867, 16.502], [5.44, 6.871, 17.99], [4.132, 2.552, 14.604], [0.706, 5.52, 13.936]]}, "structure_after_r2SCAN": {"cell_angstrom": [10.5, 10.5, 30.0], "elements": "O O O O O Si Si Si Si O Si Si O O O O O O O O Si Si O O Si Si O O O O Si O O Si Si O O Si O O Si Si Si Si O Si O O O O O O Si Si O O O Si O O O O O Si O O O O O Si O O Hf O Hf Hf Hf Hf O O O O O O O O O O O Hf O O O O O O O O O O O O O O Hf Hf Hf O O O O O Hf Hf Hf O O O O O Hf Hf Hf Hf Hf Hf O Hf O Hf Hf O O O O O Hf Hf O O Hf O O O O P O O P P O O O O O O O O O Ac Ac O O O P Ac O Ac", "tags": "011010011110010011100101011000111100001111111011100001110000000000111001221111211121211221222121121212211212212121211212122122221122111121222112111111111111111111111111", "positions_angstrom": [[1.5, 6.109, 8.559], [10.117, 2.04, 11.725], [0.38, 9.944, 11.648], [9.453, 1.032, 5.232], [10.229, 7.264, 11.949], [4.208, 8.184, 6.237], [9.647, 2.476, 6.027], [8.858, 6.229, 11.156], [0.733, 8.393, 11.328], [3.903, 9.38, 10.605], [7.724, 4.106, 9.513], [3.072, 6.487, 8.426], [7.533, 4.379, 7.928], [9.649, 4.855, 11.941], [8.498, 3.562, 5.613], [2.8, 2.696, 7.551], [2.126, 1.462, 9.829], [1.271, 3.769, 10.844], [4.949, 7.348, 12.002], [9.347, 2.106, 7.59], [7.524, 4.675, 6.342], [10.148, 3.534, 11.077], [7.769, 8.031, 7.671], [3.218, 4.592, 13.213], [6.704, 9.218, 7.7], [0.227, 7.025, 8.87], [6.392, 9.269, 12.911], [3.265, 4.152, 5.467], [8.193, 6.123, 5.957], [9.105, 8.671, 5.431], [2.496, 2.696, 10.825], [5.246, 3.202, 12.377], [9.238, 0.488, 9.748], [7.684, 10.039, 13.538], [9.963, 10.041, 5.743], [0.976, 9.902, 5.224], [5.645, 8.907, 6.516], [2.952, 1.328, 8.416], [5.458, 0.962, 10.962], [3.938, 3.172, 10.208], [6.445, 7.706, 12.479], [3.69, 7.852, 11.102], [9.696, 0.521, 11.311], [5.347, 2.592, 10.842], [9.587, 6.3, 9.699], [2.338, 2.895, 5.994], [8.474, 0.112, 12.267], [3.619, 6.76, 9.92], [7.556, 5.302, 10.561], [3.351, 7.867, 7.59], [0.69, 3.065, 5.862], [9.98, 10.101, 7.366], [4.397, 5.188, 6.105], [5.003, 10.322, 9.887], [6.016, 9.262, 9.193], [7.772, 7.424, 11.607], [5.934, 4.643, 5.902], [2.359, 10.478, 5.839], [3.961, 5.355, 7.673], [3.424, 9.337, 5.417], [2.252, 0.192, 7.471], [2.692, 1.472, 5.244], [4.458, 0.77, 8.679], [8.807, 7.499, 6.564], [10.143, 7.243, 7.427], [4.354, 6.725, 5.49], [0.732, 8.318, 9.701], [9.215, 3.483, 9.769], [6.59, 3.025, 9.949], [9.003, 0.622, 8.147], [7.481, 0.161, 7.717], [2.228, 7.898, 11.87], [4.22, 5.711, 24.206], [5.37, 3.96, 24.631], [8.396, 8.973, 20.507], [5.671, 4.033, 19.264], [0.282, 7.459, 18.91], [0.378, 3.691, 19.424], [10.62, 3.97, 24.635], [4.425, 10.937, 20.948], [6.49, 0.484, 17.369], [4.229, 3.896, 20.728], [2.928, 3.968, 24.582], [7.305, 5.604, 18.663], [5.691, 5.711, 22.817], [1.711, 3.906, 21.01], [1.852, 10.96, 20.858], [5.69, 9.213, 22.814], [10.617, 10.969, 24.63], [8.278, 2.38, 20.443], [8.175, 10.967, 24.58], [8.217, 9.217, 22.623], [5.691, 2.214, 22.812], [9.873, 5.513, 18.996], [2.925, 10.964, 24.577], [9.64, 7.33, 20.687], [1.954, 5.264, 18.803], [2.969, 2.22, 22.622], [2.158, 2.689, 18.772], [2.968, 9.218, 22.618], [1.711, 2.802, 16.037], [5.367, 10.963, 24.627], [5.365, 7.461, 24.629], [9.611, 7.415, 17.352], [5.819, 10.803, 19.234], [1.556, 10.97, 23.104], [3.231, 2.147, 20.464], [8.218, 5.716, 22.625], [10.616, 7.466, 24.631], [6.941, 4.087, 20.974], [8.174, 7.47, 24.58], [7.112, 7.42, 20.997], [6.809, 3.964, 23.105], [8.785, 5.483, 17.131], [1.559, 3.97, 23.106], [7.327, 10.966, 20.796], [4.384, 9.33, 19.013], [8.22, 2.219, 22.624], [9.869, 1.964, 19.403], [8.177, 3.967, 24.582], [3.028, 5.585, 20.49], [4.218, 9.212, 24.203], [9.468, 9.216, 24.208], [8.356, 5.724, 20.509], [6.805, 7.463, 23.106], [9.471, 5.716, 24.209], [2.924, 7.468, 24.573], [4.223, 2.213, 24.206], [2.118, 7.538, 20.704], [2.703, 4.048, 17.301], [6.806, 10.965, 23.105], [0.44, 9.218, 22.818], [7.226, 9.121, 18.91], [9.474, 4.003, 20.889], [4.784, 2.074, 19.096], [4.673, 6.004, 19.527], [9.472, 2.219, 24.209], [3.089, 9.47, 20.572], [0.441, 2.222, 22.818], [2.969, 5.713, 22.62], [1.554, 7.467, 23.102], [9.967, 9.311, 19.186], [7.553, 4.392, 16.172], [0.44, 5.717, 22.816], [1.515, 7.781, 15.078], [7.97, 7.359, 14.804], [2.177, 5.711, 16.159], [7.212, 2.723, 18.812], [3.873, 3.237, 13.223], [10.663, 2.938, 15.933], [2.9, 2.27, 12.374], [7.47, 0.537, 14.733], [6.817, 6.869, 13.871], [4.653, 4.136, 17.404], [7.348, 7.668, 16.154], [1.875, 7.816, 17.622], [9.915, 1.643, 16.138], [10.357, 3.728, 14.676], [9.088, 6.355, 14.931], [6.317, 2.448, 15.968], [8.767, 9.996, 17.005], [8.545, 8.72, 14.243], [10.332, 3.931, 17.174], [3.849, 7.586, 16.127], [2.368, 7.302, 16.238], [5.532, 7.475, 17.88], [4.224, 2.663, 14.558], [0.971, 5.744, 13.75]]}, "run_times": ["melt and quench of 2 cells with the learned potential PET-MAD, 64 runs (168 atoms): 2,144 to 7,727 s each on 4 vCPUs (AMD EPYC, Intel Xeon).", "r²SCAN relaxation, 127 runs (168 atoms): 392 to 2,006 s each on 16 vCPUs (AMD EPYC, Intel Xeon).", "HSE06 single point, 4 runs (168 atoms): 931 to 1,715 s each on 16 vCPUs (AMD EPYC, Intel Xeon)."]}